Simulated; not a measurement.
{"step": "Ti(Cp)* + H* → Ti* + CpH*", "abbreviations": {"CpH": "cyclopentadiene, C5H6", "Cp": "cyclopentadienyl, C5H5"}, "face": "γ-TiAl(110)", "about": "Part of a network of reactions for the thermal atomic layer deposition of TiAl on itself. The slab was cut from the crystal at rev-vdW-DF2's lattice (a = 2.808, c = 4.064 Å), and is 8.4 Å thick, with its lowest 57% of atoms held and Al outermost. Its indices are those of the usual four-atom cell, whose a is √2 times that one. In rev-vdW-DF2 it had the lowest surface energy, by only 1 to 3%, of 8 endings of 5 low-index faces that aren't polar, each in its smallest cell, at chemical potentials midway between those of the film's equilibria with its two neighbouring solids. In rev-vdW-DF2's tests of this slab with Cl, CO and an adatom, a finer k-mesh than the energies' moved an energy of adsorption by up to 0.02 eV (1.3%), a wider cell (where the site was the same) by 0.02 eV (1.4%), and more held layers by 0.09 eV (6.0%), where the percentages are of those energies' mean size. The film is taken to be this form of the crystal, though it may grow in another, or be amorphous. The clean slab has no moment in rev-vdW-DF2, but r²SCAN+rVV10 has a magnetic state that is 5 meV an atom lower, which isn't used.", "method": "Plane-wave PAW DFT in our DFT code. rev-vdW-DF2 made the structures and vibrations, from starts that learned potentials proposed, and r²SCAN+rVV10, optB88-vdW and RPBE are single points on those structures. optB88-vdW is close kin to rev-vdW-DF2, so their agreement shows little, and RPBE has no dispersion, so it binds large fragments too weakly. A star marks what is adsorbed. Each fragment is alone in its cell on a clean face, where a film that grows is crowded and rough. Energies are electronic, with no zero-point energy unless they say so. The slab is Al48Ti36, with its lowest 48 atoms held, in a cell of 1.37 nm² by 25 Å, with a dipole correction. Its k-mesh is 2×2 shifted for structures and 3×3 for energies, which are extrapolated from a Gaussian smearing of 0.2 eV. Each energy had a search for lower electronic states. rev-vdW-DF2's also tested for a magnet, and the other methods have spin only where it found one. Wavenumbers are with the slab held still, so by the reduced mass the stretch of a bond to one of its atoms is too low, by up to about half where that atom is much the lighter. Reactants and products are each at their lowest found, and apart, from runs that aren't among those timed here. Atoms count as bonded within 1.22 times the sum of their covalent radii plus 0.1 Å, and hollows of different stacking aren't told apart.", "search": "The learned potential PET-MAD began 64 scans, and refined the lowest. Another learned potential climbed from 32 copies of the lowest tops. DFT tried 2 of the lowest paths, and a lower one may exist. Moves between sites and conformers are taken to be faster than the step. One calculator jumped between all these structures, which is the likely cause of any warning on its trajectory's energy.", "known_errors": ["Against 15 barriers of small molecules on Ru, Rh, Ir and NiAl, derived from measurements (three are those of functionals that match molecular beams, one of them RPBE), the mean absolute error was 0.41 eV (46% of the mean size) in rev-vdW-DF2, 0.50 (55%) in r²SCAN+rVV10, 0.35 (39%) in optB88-vdW and 0.16 (18%) in RPBE. On average rev-vdW-DF2 put the 7 from the gas 0.56 eV (77%) too low, the 5 splittings on the surface 0.29 eV (31%) too low and the 3 recombinations 0.28 eV (22%) too high. In rev-vdW-DF2, 29 differences between them of over 0.2 eV (0.87 on average) were 58% off, and 86% had the right sign. So rev-vdW-DF2 missed our pass mark (0.2 eV and 25%, with differences under 50% off and 85% right in sign). RPBE met it. Trends between faces are barely tested. No measured case had a halogen, a precursor or a large ligand, or was on Mo or a silicide.", "In all 26 whole reactions that were checked against tabulated enthalpies (of metal halides, carbonyls and RuO₄), all four methods put the way from the gaseous precursor to the film too far uphill, by a mean 1.6 to 1.9 eV a molecule (47% to 57% of the mean size). Their spread doesn't show this error, and how it's shared among the steps is unknown.", "A random 162 steps were searched again on PET-MAD alone, about three times as hard and from another seed. In rev-vdW-DF2 its top was over 0.1 eV lower (about 14% of a typical barrier) in 24, and that much higher in 11. Only 10 of the lower ones were converged saddles that lead to the products, and those were at most 0.5 eV lower.", "As a test of the program alone, VASP made r²SCAN+rVV10 single points on the same structures for 1099 steps of smaller fragments without spin. Its barriers differed from our DFT code's by a mean 0.004 eV (0.6% of their mean size), and by at most 0.03."], "outcome": "On the lowest proposed path DFT couldn't converge this step's saddle, so the barrier is only an estimate, which may be too high or too low. The top is no stationary point: DFT relaxed it with its reacting coordinates held where PET-MAD's path was highest, and with springs on any other bond within the adsorbate that was about to part. ", "reaction_energy_eV": {"rev-vdW-DF2": 2.7, "r²SCAN+rVV10": 2.97, "optB88-vdW": 2.67, "RPBE": 2.68, "range": "0.30 eV, 11% of their mean size (0.30 eV without RPBE)", "signs": "agree"}, "in_rev-vdW-DF2": {"apart": {"Ti(Cp)*": "Ti to 4 Al and 1 Ti", "H*": "H to 1 Al and 2 Ti", "Ti*": "Ti to 4 Al and 1 Ti", "CpH*": "C to 1 Al (×2)"}, "at_the_top": {"bonds_to_the_slab_Å": {"Ti1–Ti(s)": [2.46], "Ti1–Al(s)": [2.72, 2.72, 2.76, 2.77]}, "own_bonds_Å": {"C2–C4": 1.36, "C4–C6": 1.46, "C6–C8": 1.36, "C2–C10": 1.5, "C8–C10": 1.5}, "bader_charge_e": 0.43, "bader_charges_e": {"Ti1": 0.54, "C2": -0.07, "C4": -0.04, "C6": -0.04, "C8": -0.08, "C10": -0.01}, "work_function_eV": {"clean": 4.29, "with_it": 3.77}, "d_band_centre_of_the_bonded_atoms_when_clean_eV": 1.13, "moment_of_the_cell_μB": 0.57, "largest_move_of_a_slab_atom_Å": 0.1, "wavenumbers_cm-1": "5 35 56 74 106 121 137 186 192 286 512 660 687 789 794 860 898 909 916 954 1008 1076 1087 1095 1216 1271 1293 1360 1465 1557 2573 2949 3101 3110 3124 3132"}}, "notes": ["Another path has a saddle in rev-vdW-DF2, at +0.72 eV from this top."], "doubts": ["Some of these results are doubtful; see the notes after them."], "notes_on_the_results": {"doubts": ["Ti(Cp)* has a moment, but r²SCAN+rVV10 would make the whole slab a magnet. So that method ran without spin, and its energy includes rev-vdW-DF2's change with spin, of -0.03 eV.", "Ti* has a moment, but r²SCAN+rVV10 would make the whole slab a magnet. So that method ran without spin, and its energy includes rev-vdW-DF2's change with spin, of -0.03 eV.", "The top has a moment, but r²SCAN+rVV10 would make the whole slab a magnet. So that method ran without spin, and its energy includes rev-vdW-DF2's change with spin, of -0.03 eV."]}, "run_times": ["a search for a fragment's poses with the learned potential PET-MAD (95 atoms): 651 s on 16 vCPUs (AMD EPYC).", "a search for a step's saddles with the learned potential PET-MAD (96 atoms): 4,455 s on 16 vCPUs (AMD EPYC).", "rev-vdW-DF2 search for a saddle and its ends in our DFT code, with the learned potential PET-MAD choosing the steps, 2 runs (96 atoms): 1,591 to 4,094 s each on 16 vCPUs (AMD EPYC).", "rev-vdW-DF2 relaxation of a slab in our DFT code (84 atoms): 24 s on 16 vCPUs (AMD EPYC).", "rev-vdW-DF2 single point on a slab in our DFT code, with a search for lower electronic states, 4 runs (84 to 96 atoms): 22 to 279 s each on 16 vCPUs (AMD EPYC, Intel Xeon).", "r²SCAN+rVV10 single point on a slab in our DFT code, with a search for lower electronic states, 2 runs (84 to 96 atoms): 85 to 241 s each on 16 vCPUs (AMD EPYC, Intel Xeon).", "optB88-vdW single point on a slab in our DFT code, with a search for lower electronic states, 2 runs (84 to 96 atoms): 35 to 239 s each on 16 vCPUs (AMD EPYC).", "RPBE single point on a slab in our DFT code, with a search for lower electronic states, 2 runs (84 to 96 atoms): 26 to 358 s each on 16 vCPUs (AMD EPYC).", "searches for saddles and their ends with a learned potential, and not DFT (96 atoms): 31 s on one shared H100.", "rev-vdW-DF2 force constants of an adsorbate by finite differences in our DFT code, 2 runs (96 atoms): 772 to 942 s each on 16 vCPUs (AMD EPYC)."]}